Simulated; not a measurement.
{"formula": "CaAs", "space_group": "P-62m", "property": "self-trapping of a carrier as a small polaron", "of": {"carrier": "electron"}, "method": {"name": "r²SCAN+rVV10 supercell at one k-point, searched from several distortions in PBEsol, with the carrier's self-interaction avoided by taking its energy from an orbital of the distorted, neutral cell and its forces from a run with a twentieth of it, and corrected for the cell's size", "program": "VASP 6.6.1, with our DFT code for the permittivities, and pydefect 0.10.1 for the correction", "known_error": "In 34 cases in oxides and halides, of which only three were free holes, it agreed with measurement on whether a carrier traps itself."}, "caution": "Some of these results are doubtful; see the notes after them.", "structure": {"cell": {"a": 7.831, "c": 5.884}, "sites": [["Ca", "3f", 0.3156, 0, 0], ["Ca", "3g", 0.6496, 0, 0.5], ["As", "2e", 0, 0, 0.2879], ["As", "4h", "1/3", "2/3", 0.2171]], "relaxed_in": "r²SCAN+rVV10", "starting_structure": "a measured one from the Crystallography Open Database"}, "values": {"trapping_energy_eV": null}, "ground_state": {"method": "r²SCAN+rVV10", "program": "our DFT code", "energy_above_hull_meV_per_atom": 0, "magnetic_order": "none"}, "notes_on_the_results": {"notes": ["The supercell has 48 atoms, and its images lie 9.8 Å apart. In that cell, at one mean-value k-point, away from Γ, VASP relaxed four starting distortions with PBEsol, and then with r²SCAN+rVV10 the two lowest that stayed localised. In r²SCAN+rVV10, at that k-point, the undistorted cell's lowest empty orbital is 71% on As and 29% on Ca, counting only what lies within spheres about the atoms, which would miss much of it if it is s-like. The electron's level is the energy of the lowest empty orbital of the distorted, neutral cell.", "Self-trapping energy: not settled, since from one starting structure its level reached the other band edge, which a semilocal gap puts too near, and the method can't follow it there.", "In the lowest localised structure that was reached in r²SCAN+rVV10, by a relaxation that didn't finish, the electron gains 0.07 eV over a free one at the conduction-band bottom, and its level lies 0.48 eV below that edge. That energy includes anything that the crystal would gain by the same distortion without the electron. These numbers, and the structure below, are only for information and may be wrong.", "22% of its orbital is on one As, with 53% in all on three more As, up to 5.8 Å away. The first As's bond to As, of 2.43 Å, lengthens by 0.23 Å, and its 6 bonds to Ca, of 2.99 to 3.03 Å, change by between −0.08 and +0.01 Å.", "These energies already include pydefect's correction for the cell's small size, mostly for the ions' polarisation beyond it. It lowers the electron's energy by 0.06 eV and deepens its level by 0.13 eV, but those parts depend on the supercell. The correction uses a high-frequency permittivity of 6.4 to 13.4 by axis, and a static permittivity of 9.9 to 18.8 by axis. That permittivity may not be converged.", "The remaining notes are on the crystal's structure and ground state.", "Learned potentials relaxed some other structures of this formula and put them higher, and DFT didn't calculate them, so one may still be lower.", "In r²SCAN+rVV10, a gap as narrow as this crystal's is often half the real one, or less."]}, "run_times": {"this_property": ["Our DFT code, r²SCAN single point, 2 runs (12 atoms): 14 s (36 k-points) and 25 s (441 k-points) on 4 vCPUs (AMD EPYC).", "Our DFT code, r²SCAN single point with band energies (12 atoms, 96 k-points, bands at 65 k-points): 18 s on 16 vCPUs (AMD EPYC).", "Our DFT code, r²SCAN single point with band energies, 2 runs (12 atoms, 96 k-points): 14 s (bands at 6 k-points) and 22 s (bands at 12 k-points) on 4 vCPUs (AMD EPYC).", "Our DFT code, r²SCAN DFPT Γ-point phonons, permittivity and Born charges with their ground state (12 atoms, 96 k-points, 1,400-point k-mesh for the density and further k-points of its own for the field's response): 6.0 min on 16 vCPUs (Intel Xeon).", "pydefect, finite-size charge corrections, 4 runs: 2 to 3 s each on 4 vCPUs (AMD EPYC), summing to 9 s."]}}